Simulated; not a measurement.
{"step": "Mo((CH3)3CN)2(N(CH3)2)2* → Mo((CH3)3CN)2(N(CH3)2)* + N(CH3)2*", "covered_by": "NH*, 16 in the cell, or 9.1 a nm²", "face": "Mo(110)", "about": "Part of a network of reactions for the thermal atomic layer deposition of Mo on itself. The slab was cut from the crystal at rev-vdW-DF2's lattice (a = 3.149 Å), and is 6.7 Å thick, with its lowest 50% of atoms held. In rev-vdW-DF2's tests of this slab with Cl, CO and an adatom, a finer k-mesh than the energies' moved an energy of adsorption by up to 0.03 eV (1.5%), a wider cell (where the site was the same) by 0.02 eV (0.8%), and more held layers by 0.02 eV (0.9%), where the percentages are of those energies' mean size. ", "method": "Plane-wave PAW DFT in our DFT code. rev-vdW-DF2 made the structures and vibrations, from starts that learned potentials proposed, and r²SCAN+rVV10, optB88-vdW and RPBE are single points on those structures. optB88-vdW is close kin to rev-vdW-DF2, so their agreement shows little. RPBE has no dispersion, so it binds large fragments too weakly, to the slab and to each other. A star marks what is adsorbed. Energies are electronic, with no zero-point energy unless they say so. PET-MAD ran with D3 dispersion. The slab is Mo100, with its lowest 50 atoms held, in a cell of 1.75 nm² by 27.5 Å, with a dipole correction. Its k-mesh is 2×2 shifted for structures and 3×3 for energies, which are extrapolated from a Gaussian smearing of 0.2 eV. Each energy had a search for lower electronic states. rev-vdW-DF2's also tested for a magnet, and the other methods have spin only where it found one. In a bond or a structure the slab's atoms are marked (s) and the layer's (l), and z is from the slab's highest atom under the layer alone. Atoms count as bonded within 1.22 times the sum of their covalent radii plus 0.1 Å, and hollows of different stacking aren't told apart. Wavenumbers are with the slab held still, so by the reduced mass the stretch of a bond to one of its atoms is too low, by up to about half where that atom is much the lighter. The layer is held still too, so the stretch of a heavy atom's bond to one of its light atoms can be several times too low. The layer's copies are spectators, and whatever the equation names is added to them. Every structure has that same count, which stay whole on the slab but are arranged anew, and its energy is taken against the layer alone, as its own search arranged it, which needn't be the lowest way. What is added can squeeze the spectators into the rest of a small cell, which can cost more than on a wide face at this coverage. Only a metal atom that is added, bare or in a complex, may bond to spectators, and not if one of its ligands is their like. Any other bond to one counts as another species, and so as another step. Whether such a layer would form, or last at a process's temperature, isn't tested here. Each reactant and product is at its lowest found, in a cell of its own with the whole layer. But Mo((CH3)3CN)2(N(CH3)2)2* was sought by landing the free molecule, so a lower form may lie behind a barrier. A path may pass through such a form, and the values still count from the given one.", "the_layer_alone_in_rev-vdW-DF2": {"copies_by_their_bonds": {"N to 3 Mo": 11, "N to 4 Mo": 5}}, "search": "The learned potential PET-MAD began 18 scans and 40 guesses with the bonds half made, tried tops in 96 further arrangements of the spectators, and refined the lowest. DFT tried 2 of its lowest paths, and a lower one may exist. Moves between sites, of the spectators too, are taken to be faster than the step.", "known_errors": ["Against 15 barriers of small molecules on Ru, Rh, Ir and NiAl, derived from measurements (three are those of functionals that match molecular beams, one of them RPBE), the mean absolute error was 0.41 eV (46% of the mean size) in rev-vdW-DF2, 0.50 (55%) in r²SCAN+rVV10, 0.35 (39%) in optB88-vdW and 0.16 (18%) in RPBE. On average rev-vdW-DF2 put the 7 from the gas 0.56 eV (77%) too low, the 5 splittings on the surface 0.29 eV (31%) too low and the 3 recombinations 0.28 eV (22%) too high. In rev-vdW-DF2, 29 differences between them of over 0.2 eV (0.87 on average) were 58% off, and 86% had the right sign. So rev-vdW-DF2 missed our pass mark (0.2 eV and 25%, with differences under 50% off and 85% right in sign). RPBE met it. Trends between faces are barely tested. No measured case had a halogen, a precursor or a large ligand, or was on Mo or a silicide.", "In all 26 whole reactions that were checked against tabulated enthalpies (of metal halides, carbonyls and RuO₄), all four methods put the way from the gaseous precursor to the film too far uphill, by a mean 1.6 to 1.9 eV a molecule (47% to 57% of the mean size). Their spread doesn't show this error, and how it's shared among the steps is unknown.", "That check is of clean faces. Among spectators only two values were checked, water's binding among O on Ru and CO's barrier to burning among O on Rh (with 0.44 of a layer, against the measured 0.5), and the mean absolute error was 0.18 eV (20% of the mean size) in rev-vdW-DF2, 0.33 (37%) in r²SCAN+rVV10, 0.18 (21%) in optB88-vdW and 0.27 (30%) in RPBE. These are too few for a pass.", "A lower arrangement may exist. A fragment that is no step's reactant has seldom had such a start.", "Of 161 random states and tops on covered faces, a search twice as long from another seed found one lower by over 0.1 eV for 29 (18%), by 1.12 eV at most, and only a higher one for 25. It found one for 1 of the 2 that had none.", "In 14 random cases with no spin in the narrower cells, VASP's r²SCAN+rVV10 gave the saddles' heights over their two ends within 0.008 eV of this program's on average (1.0% of their mean size), and 0.04 eV at worst."], "outcome": "The top is a saddle that was converged on DFT's forces, with a negative curvature along its mode. DFT relaxations from its two sides gave the structures before and after it. Those could stop at 0.05 eV/Å, so either may be a shelf and no true minimum.", "top_above_the_reactants_eV": {"covered": {"rev-vdW-DF2": 0.81}, "clean": {"rev-vdW-DF2": 0.71, "r²SCAN+rVV10": 0.74, "optB88-vdW": 0.68, "RPBE": 0.64}}, "top_above_the_free_molecule_eV": {"covered": {"r²SCAN+rVV10": -0.81, "optB88-vdW": -0.35, "RPBE": 4.49, "signs": "differ, but only by RPBE's"}, "clean": {"rev-vdW-DF2": -3.97, "r²SCAN+rVV10": -4.54, "optB88-vdW": -4.01, "RPBE": 0.21}}, "rise_of_the_top_from_the_clean_face_eV": {"rev-vdW-DF2": 3.74, "r²SCAN+rVV10": 3.73, "optB88-vdW": 3.66, "RPBE": 4.29, "range": "0.63 eV, 16% of their mean size (0.08 eV without RPBE)", "signs": "agree"}, "rates": {"about": "By transition-state theory, at kT/h over the highest in free energy of the top and the two sides, with no tunnelling, diffusion or count of equivalent paths. Where two fragments meet, a constant is per site, and is to be multiplied by both coverages. The adsorbate's atoms vibrate harmonically on a rigid slab, with imaginary modes and those under 50 cm⁻¹ raised to that, which understates the entropy of what is loosely bound. They leave out the layer's own vibrations and the entropy of its arrangements. The products apart have no energy here, so no rise to them is counted.", "°C": [200, 300, 400], "forward": {"rev-vdW-DF2_zero_point_change_to_the_top_eV": 0.12, "rev-vdW-DF2_prefactor_over_the_top_at_300_°C_per_s": "1.9e+07", "log10_rate_constant_per_s": {"rev-vdW-DF2": [-2.5, -1.0, 0.1], "r²SCAN+rVV10": [1.1, 2.0, 2.6], "optB88-vdW": [-4.7, -2.7, -1.4], "RPBE": [-35.2, -27.9, -22.8], "range": [36.3, 29.9, 25.4], "range_without_RPBE": [5.8, 4.7, 4.0]}}, "from_the_gas": {"about": "Of an ideal gas that is trapped at every collision, and then either leaves or takes this step, on 15 sites a nm². It assumes a free way to where the path begins, which may be a ready hole in the layer, so the real chance may be orders of magnitude lower.", "collisions_per_site_and_s_at_10_Pa": [4500.0, 4100.0, 3700.0], "log10_chance_per_collision_if_the_way_in_is_free": {"rev-vdW-DF2": [-11.2, -11.4, -11.6], "r²SCAN+rVV10": [-5.0, -6.3, -7.2], "optB88-vdW": [-9.9, -10.3, -10.6], "RPBE": [-61.5, -52.9, -46.9], "range": [56.5, 46.6, 39.7], "range_without_RPBE": [6.2, 5.1, 4.4]}}}, "in_rev-vdW-DF2": {"apart": {"Mo((CH3)3CN)2(N(CH3)2)2*": "it lies clear of the slab"}, "along_the_path": {"before": {"eV_against_the_top_on_the_structures_mesh": -0.22, "parting_Mo1–N34_Å": 2.16, "bonded": "Mo to 4 Mo; N to 1 Mo (×3)"}, "top": {"eV_against_the_top_on_the_structures_mesh": 0.0, "parting_Mo1–N34_Å": 2.67, "bonded": "Mo to 4 Mo; N to 1 Mo (×2); N to 2 Mo"}, "after": {"eV_against_the_top_on_the_structures_mesh": -0.06, "parting_Mo1–N34_Å": 3.06, "bonded": "Mo to 4 Mo; N to 1 Mo (×2); N to 2 Mo"}}, "at_the_top": {"bonds_to_the_slab_Å": {"Mo1–Mo(s)": [2.75, 2.76, 3.02, 3.03], "N29–Mo(s)": [2.06], "N34–Mo(s)": [2.33, 2.39], "N43–Mo(s)": [2.26]}, "own_bonds_Å": {"C2–C6": 1.55, "C6–C7": 1.54, "C6–C11": 1.55, "Mo1–N15": 1.81, "C6–N15": 1.46, "C16–C20": 1.54, "C20–C21": 1.55, "C20–C25": 1.54, "Mo1–N29": 2.04, "C20–N29": 1.51, "C30–N34": 1.47, "N34–C35": 1.47, "Mo1–N43": 2.11, "C39–N43": 1.47, "N43–C44": 1.46}, "bader_charge_e": -1.27, "bader_charges_e": {"Mo1": 1.33, "C2": 0.03, "C6": 0.39, "C7": 0.03, "C11": 0.01, "N15": -1.07, "C16": 0.02, "C20": 0.34, "C21": 0.01, "C25": 0.01, "N29": -1.12, "C30": 0.32, "N34": -1.1, "C35": 0.3, "C39": 0.32, "N43": -1.07, "C44": 0.31}, "work_function_eV": {"the_layer_alone": 3.08, "with_it": 3.02}, "wavenumbers_cm-1": "55i 52 66 84 88 101 110 126 133 149 156 164 177 189 192 203 209 216 228 236 244 250 263 269 278 291 303 308 319 332 339 353 362 373 382 392 413 417 436 443 468 489 494 519 527 530 542 555 565 766 773 860 878 885 894 896 903 925 948 955 1001 1002 1006 1008 1015 1020 1049 1057 1069 1093 1105 1121 1137 1138 1159 1160 1169 1174 1181 1192 1200 1325 1331 1334 1334 1350 1361 1365 1366 1378 1388 1391 1407 1414 1415 1417 1420 1423 1426 1430 1433 1435 1438 1440 1445 1450 1453 1457 1470 1474 1478 2852 2860 2868 2910 2916 2926 2928 2930 2933 2934 2936 2942 2950 2955 2955 2965 2991 2993 2997 3000 3011 3015 3026 3033 3038 3042 3042 3050 3074 3137", "to_the_nearest_spectators_Å": ["H41–H(l) 1.72", "H33–H(l) 1.79", "H18–H(l) 1.85"], "structure_Å": "Mo1 0.00 0.00 2.15; C2 -2.20 2.58 4.64; H3 -2.94 2.77 5.43; H4 -2.51 3.14 3.75; H5 -1.24 2.99 4.99; C6 -2.13 1.05 4.38; C7 -1.68 0.39 5.70; H8 -1.63 -0.71 5.58; H9 -2.38 0.62 6.51; H10 -0.68 0.75 5.98; C11 -3.59 0.62 4.08; H12 -3.75 -0.45 4.26; H13 -3.84 0.82 3.03; H14 -4.29 1.17 4.72; N15 -1.20 0.70 3.31; C16 3.90 -0.63 3.64; H17 3.86 0.46 3.49; H18 4.54 -1.09 2.89; H19 4.33 -0.81 4.64; C20 2.51 -1.27 3.58; C21 2.78 -2.78 3.76; H22 1.92 -3.35 4.13; H23 3.60 -2.92 4.49; H24 3.11 -3.20 2.80; C25 1.73 -0.72 4.79; H26 2.23 -1.02 5.72; H27 0.69 -1.07 4.83; H28 1.70 0.38 4.76; N29 1.80 -0.95 2.29; C30 0.30 3.05 2.90; H31 0.27 2.45 3.82; H32 -0.72 3.19 2.53; H33 0.72 4.04 3.19; N34 1.15 2.40 1.89; C35 2.48 2.39 2.52; H36 2.40 1.99 3.55; H37 2.91 3.40 2.59; H38 3.19 1.75 1.98; C39 -0.23 -2.89 2.99; H40 0.73 -3.12 2.54; H41 -0.83 -3.81 3.07; H42 -0.10 -2.52 4.02; N43 -0.94 -1.89 2.18; C44 -2.30 -1.93 2.68; H45 -2.31 -1.80 3.78; H46 -2.90 -1.12 2.24; H47 -2.76 -2.91 2.45; Mo(s) -1.67 1.14 -0.10; Mo(s) -0.78 -1.48 -0.04; Mo(s) 1.06 1.20 -0.10; Mo(s) 1.98 -1.32 0.27; Mo(s) 0.45 3.73 0.03; H(l) -1.27 -5.15 2.09; H(l) 0.81 5.52 2.19; H(l) 5.18 0.44 2.07"}}, "notes": ["Mo((CH3)3CN)2(N(CH3)2)2* is bound differently on the clean face (Mo to 4 Mo; N to 1 Mo (×4)), so the two faces' values are of unlike states.", "In RPBE the reactant lies above the free molecule at this structure, so barriers and rates from that state mean little there."], "doubts": ["The barrier to getting through the layer from the gas has no estimate here, and may be what limits this step.", "Some of these results are doubtful; see the notes after them."], "notes_on_the_results": {"doubts": ["On PET-MAD 9 of 56 starts of Mo((CH3)3CN)2(N(CH3)2)2* broke up, so it may split where it reaches the slab, as most of those starts put it in a ready hole in the layer. Its state is only the lowest that stayed whole."]}, "run_times": ["a search for a fragment's layers with the learned potential PET-MAD (158 atoms): 1,638 s on 16 vCPUs (AMD EPYC).", "anneals by molecular dynamics, and relaxations with a learned potential, and not DFT (132 atoms): 91 s on one shared H100.", "relaxations with a learned potential, and not DFT (132 atoms): 2 s on one shared H100.", "rev-vdW-DF2 relaxation of a slab in our DFT code, 5 runs (132 atoms): 108 to 283 s each on 16 vCPUs (AMD EPYC, Intel Xeon).", "rev-vdW-DF2 single point on a slab in our DFT code, with a search for lower electronic states, 2 runs (132 atoms): 95 to 400 s each on 16 vCPUs (AMD EPYC).", "a search for a fragment's poses with the learned potential PET-MAD (147 atoms): 1,526 s on 16 vCPUs (AMD EPYC).", "a search for a step's saddles with the learned potential PET-MAD, 2 runs (147 to 179 atoms): 1,237 to 5,721 s each on 16 vCPUs (AMD EPYC).", "a search for a fragment's poses among spectators with the learned potential PET-MAD (179 atoms): 2,258 s on 16 vCPUs (AMD EPYC).", "rev-vdW-DF2 search for a saddle and its ends in our DFT code, with the learned potential PET-MAD choosing the steps (179 atoms): 4,305 s on 16 vCPUs (Intel Xeon).", "a run of our DFT code that needed more memory, 2 runs (132 to 179 atoms): 400 to 626 s each on 16 vCPUs (AMD EPYC, Intel Xeon).", "rev-vdW-DF2 single point on a slab in our DFT code, with a search for lower electronic states, 2 runs (132 to 179 atoms): 460 to 552 s each on 32 vCPUs (AMD EPYC, Intel Xeon).", "r²SCAN+rVV10 single point on a slab in our DFT code, with a search for lower electronic states, 2 runs (132 to 179 atoms): 437 to 609 s each on 16 vCPUs (AMD EPYC).", "optB88-vdW single point on a slab in our DFT code, with a search for lower electronic states, 2 runs (132 to 179 atoms): 176 to 213 s each on 16 vCPUs (AMD EPYC).", "RPBE single point on a slab in our DFT code, with a search for lower electronic states, 2 runs (132 to 179 atoms): 140 to 248 s each on 16 vCPUs (AMD EPYC, Intel Xeon).", "rev-vdW-DF2 force constants of an adsorbate by finite differences in our DFT code, 8 runs (179 atoms): 1,766 to 7,882 s each on 16 vCPUs (AMD EPYC, Intel Xeon)."]}